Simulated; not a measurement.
{"formula": "Ba5Nb4O15", "space_group": "P-3m1", "property": "the gap and the moments in a hybrid functional", "method": {"name": "a hybrid functional, starting from the crystal as relaxed in r²SCAN", "program": "dft", "settings": {"hybrid": "r2SCANh"}, "run_in": "r²SCANh", "as_run": ["The DFT code calculated the crystal as relaxed in r²SCAN, with no atom moved, in r²SCANh, which has 10% exact exchange at every range, with the rest of exchange and correlation from r²SCAN."], "in_general": "Bands and any moments are made self-consistent in the hybrid from the ground state's magnetic order, with atoms held and without spin–orbit coupling. The less a crystal screens, the more exact exchange it needs. In our tests against 125 nonmagnetic solids' measured gaps, HSE06 was mostly nearer where PBE0 gave under 5 eV, which averaged 0.5 too wide. PBE0 was nearer above. Beyond 6.5 eV both fell short. The DFT code gives the levels and the moments, and our own scripts find the band edges among them."}, "notes": ["The DFT code calculated the crystal as relaxed in r²SCAN, with no atom moved, in r²SCANh, which has 10% exact exchange at every range, with the rest of exchange and correlation from r²SCAN."], "values": {"band_gap_by_r²SCANh_in_eV": 3.99}, "structure": {"cell": {"a": 5.811, "c": 11.821}, "sites": [["Ba", "1a", 0, 0, 0], ["Ba", "2d", "1/3", "2/3", 0.2083], ["Ba", "2d", "1/3", "2/3", 0.5708], ["Nb", "2c", 0, 0, 0.317], ["Nb", "2d", "1/3", "2/3", 0.8948], ["O", "3e", 0.5, 0, 0], ["O", "6i", 0.1634, 0.8366, 0.3871], ["O", "6i", 0.1696, 0.8304, 0.8082]], "relaxed_in": "r²SCAN", "starting_structure": "a measured one from the Crystallography Open Database"}, "notes_on_the_results": {"notes": ["Band gap (r²SCANh): 3.99 eV, indirect, from A to Γ. At their nearest, the two edges' k-points lie 0.27 Å⁻¹ apart. The least direct gap is 4.02 eV, at Γ. r²SCAN's own gap is 3.21 eV, and its least direct gap is 3.23 eV."]}, "run_times": {"this_calculation": ["r²SCANh single point with band energies (24 atoms, 36 k-points, bands at 3 k-points): 2.2 min on 16 vCPUs (Intel Xeon)."]}}